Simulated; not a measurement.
{"formula": "Sr2BiIn3O8", "space_group": "R3m", "property": "piezoelectric response", "method": {"name": "r²SCAN, from the Berry phases and stresses of strained cells, the Born charges and the vibrations at Γ, at 0 K", "program": "dft", "known_error": "In our tests of r²SCAN on three crystals like wurtzite, d₃₃ was 2 to 20% from the measured one, and a soft crystal's coefficients, or those whose electrons' and atoms' parts largely cancel, can be much further off."}, "notes": ["The coefficients are the independent ones of one domain, in Voigt's notation, with x along a and y in the plane of a and b. e is for a held strain, and d for a free crystal. Both change sign in the inverted crystal.", "The values leave out spin–orbit coupling.", "The remaining notes are on the crystal's structure and ground state.", "With spin–orbit coupling a gap in r²SCAN is usually too narrow, so it needn't be nearer the real one than the gap without."], "values": {"largest_longitudinal_e_C_per_m2": 0.8, "largest_longitudinal_d_pC_per_N": 8.1, "largest_shear_d_pC_per_N": 15.7, "size_of_hydrostatic_d_pC_per_N": 4.7, "largest_longitudinal_g_mV_m_per_N": 79.8, "largest_thickness_coupling_k2_percent": 5.2, "largest_shear_thickness_coupling_k2_percent": 8.6, "largest_clamped_film_e31f_C_per_m2": 0.86, "largest_harvesting_figure_GPa": 7.9, "e_C_per_m2": {"e15": 0.12, "e22": -0.55, "e31": -0.18, "e33": -0.8}, "d_pC_per_N": {"d15": 4.3, "d22": -7.5, "d31": 1.1, "d33": -6.8}, "elastic_constants_GPa": {"C11": 159, "C12": 87.3, "C13": 65.5, "C33": 138, "C44": 17.9, "C14": 2.6}}, "structure": {"cell": {"a": 6.616, "c": 17.718}, "sites": [["Sr", "3a", 0, 0, 0], ["Sr", "3a", 0, 0, 0.3737], ["Bi", "3a", 0, 0, 0.6177], ["In", "9b", 0.1705, 0.8295, 0.8306], ["O", "3a", 0, 0, 0.232], ["O", "3a", 0, 0, 0.7783], ["O", "9b", 0.1505, 0.8495, 0.0975], ["O", "9b", 0.1705, 0.8295, 0.569]], "relaxed_in": "r²SCAN", "starting_structure": "a calculated one from the Alexandria database"}, "ground_state": {"method": "r²SCAN", "program": "dft", "energy_above_hull_meV_per_atom": 97, "magnetic_order": "none"}, "notes_on_the_results": {"notes": ["The longitudinal e is largest in size along c, at −0.80 C/m². Of that, −0.20 comes from the electrons with the atoms held, and −0.60 from the atoms' shifts, to which the vibration at 312 cm⁻¹ (75% O and 21% In, by kinetic energy) gives −0.44.", "A plate's most nearly longitudinal thickness vibration has a coupling k² of up to 5.2%, with the plate's normal along c. Along it, the static permittivity with the cell held is 9.6, and the stiffness against stretching is 138 GPa. A shear thickness vibration's k² is up to 8.6%, with the normal along a. Its motion is along (x, y, z) = (0.00, 0.99, 0.15), with an e of 0.56 C/m² in size and a stiffness at zero field of 36.4 GPa. The static permittivity along that normal is 10.5.", "In a film that its substrate holds in the plane, the transverse coefficient e₃₁,f, which is the charge on its faces for a stretch in the plane, is up to 0.86 C/m² in size, with the film's normal along (x, y, z) = (0.00, −0.98, 0.18). With that normal, e₃₁,f is −0.86 C/m² for a stretch along (x, y, z) = (1.00, 0.00, 0.00), against −0.40 for one across that. Of the −0.86, −0.18 comes from the electrons with the atoms held, and −0.68 from the atoms' shifts, to which the vibration at 374 cm⁻¹ (88% O and 12% In, by kinetic energy) gives −0.40. The harvesting figure e₃₁,f²/ε is up to 7.9 GPa, with the normal along (x, y, z) = (0.00, −0.98, 0.19), where the film's relative permittivity is 10.6.", "In size, the largest longitudinal d is 8.1 pC/N, along (x, y, z) = (0.00, −0.98, 0.19). The largest voltage coefficient g of a plate with electrodes on its faces, which is d over the free crystal's permittivity, both along its normal, is 79.8 mV m/N, along (x, y, z) = (0.00, −0.98, 0.20). The largest shear coefficient of any cut is 15.7 pC/N in size, with the field along a, and the shear in a plane that contains the field. The hydrostatic coefficient, which is the polarisation that an equal pressure on all sides gives, is 4.7 pC/N in size. For a field along the polar axis, in whichever sense gives the larger result, the least of the three principal strain coefficients is −1.1 pC/N.", "The remaining notes are on the crystal's structure and ground state.", "Without spin–orbit coupling, a wide gap in r²SCAN of an oxide of Bi is typically within about 10% of the measured edge of absorption."]}, "run_times": {"this_property": ["r²SCAN DFPT Γ-point phonons, permittivity and Born charges with their ground state (14 atoms, 4×4×4 k-mesh, further k-points of its own for the field's response): 22 s on 16 vCPUs (AMD EPYC).", "r²SCAN single point with Berry-phase polarisation, 5 runs (14 atoms, 4×4×4 k-mesh): 24 to 33 s each on 4 vCPUs (Intel Xeon), summing to 2.6 min.", "Together these used 16 vCPU-minutes."]}}